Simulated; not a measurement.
{"conductor": "CoSi2 (fluorite)", "boundary": "Σ5 (310)[001] symmetric tilt boundary", "disorientation_deg": 36.9, "guest": "S in place of Si", "series": ["The resistance that guests add to the Σ5 (310)[001] symmetric tilt boundary of CoSi2 (fluorite)", "The resistance that S adds to conductors' grain boundaries"], "method": "Landauer transmission at zero bias between two semi-infinite perfect crystals, from plane-wave PAW DFT in our DFT code, in r²SCAN, PBEsol and LAK (the meta-GGA of Lebeda, Aschebrock and Kümmel), all on one structure. The junction's potential comes from a slab of 357 atoms, with about 15 Å or more of each crystal, k-points that span 38 Å or more, a Gaussian smearing of 0.1 eV and no search for lower electronic states. Each crystal's potential comes from a bulk run of its own. The plane waves fade out smoothly around 510 eV in r²SCAN, 390 eV in PBEsol and 570 eV in LAK. The conductance per area, G, is averaged over the electrons' energies at 300 K, with the atoms at rest, and is summed over 325 inequivalent k-points in r²SCAN, which the program refined. With G₁ and G₂ the perfect crystals' ballistic conductances, the specific resistance is 1/G − (1/G₁ + 1/G₂)/2, a formula that takes the arriving electrons' directions to be randomised. 1 fΩ m² is 10⁻¹⁵ Ω m². Those sizes and methods are of the cell with 1.12 guests per nm². The clean boundary has the same cutoffs, in its own repeat.", "structure_found_by": "The clean boundary is flat, ordered and at 0 K. 6,984 trials on interatomic potentials, ranked by the learned potential PET-MAD, proposed its forms, at the crystal's own composition. r²SCAN relaxed the best in a periodic bicrystal, whose boundaries are about 12 Å apart, and this is the lowest that ended soundly, or the simplest that ties with it. It was then set between two perfect crystals at r²SCAN's lattice, which were held at the offset of that bicrystal's grains, and r²SCAN relaxed the 19 Å between them again, in a slab with about 7 Å or more of each. At 1.12 guests per nm², a learned potential proposed the guest's sites, r²SCAN relaxed 7 of them, and the lowest sound one was taken. Every cell was relaxed as a bicrystal with guests at one of its two boundaries, whose grains could part and slide, and then between perfect crystals as the clean one was. The guests are an ordered array, and not a random one. The dilute guest had no moment over 0.1 μB, so no cell has spin.", "tests": "On 15 ordered grain boundaries in 11 conductors, 25 Å of each crystal in the slab changed the resistance by at most 0.5%. Relaxing a region about 10 Å thicker around each of those boundaries changed its resistance by at most 2%. As a second code, SIESTA with TBtrans repeated 200 of our smaller ordered boundaries in PBEsol, on the same structures and by the same formula. Of those, 95 had a guest, and 183 were drawn at random. It gave no result on 2 more. Our DFT code's whole resistance differed from SIESTA's by a median 1.3%, and by at most 20%. In seven null tests, in which the guest was the host's own atom in a shaken supercell, the resistance came within 1.5% of the clean boundary's, and our margin for a real change is twice that. Without the refined run, what the guests add in the main method moved by a median 0.2% of the clean boundary's resistance, and by at most 3%, in 51 cells of 19 cases. A null test at copper's coherent twin was then 3.6% off, so without that run the margin is 7% at a boundary that reflects under a tenth.", "lab_check": "We found no usable measurement of what a known amount of an impurity adds to a boundary's resistance. On elemental metals' clean boundaries this method missed its lab check, as in earlier studies, since real polycrystals resisted up to several times as much.", "doubts": ["Some of these results are doubtful; see the notes after them."], "the_dilute_site": {"about": "In r²SCAN, PBEsol and RPBE, on r²SCAN's structures, scaled to each method's lattice, at a fixed length and at 0 K. A negative energy favours the boundary over the guest's lowest such site in the bulk. In 20 tests, twice the area moved such an energy by about 0.04 eV on average (3 to 6% of the mean size), and by 0.2 eV at most. The lab check above isn't of these energies.", "sort": "in place of Si", "distance_from_the_boundary's_plane_A": 1.06, "segregation_energy_eV": {"r²SCAN": -1.34, "PBEsol": -1.25, "RPBE": -1.25}}, "by_coverage": [{"guests_per_nm2": 1.12, "guests'_spacing_along_their_rows_and_between_those_A": [8.4, 10.6], "doubts": ["Some of these results are doubtful; see the notes after them."], "results": {"r²SCAN": {"specific_resistance_fOhm_m2": 2.6, "conductance_per_fOhm_m2": 0.259, "perfect_crystal's_ballistic_conductance_per_fOhm_m2": 0.796, "percent_of_channels_reflected": 67.5, "program's_estimate_of_the_k_sum's_error_in_the_conductance_percent": 0.9}, "PBEsol": {"specific_resistance_fOhm_m2": 2.45, "conductance_per_fOhm_m2": 0.271, "perfect_crystal's_ballistic_conductance_per_fOhm_m2": 0.809, "percent_of_channels_reflected": 66.5, "program's_estimate_of_the_k_sum's_error_in_the_conductance_percent": 0.8}, "LAK": {"specific_resistance_fOhm_m2": 2.75, "conductance_per_fOhm_m2": 0.2486, "perfect_crystal's_ballistic_conductance_per_fOhm_m2": 0.786, "percent_of_channels_reflected": 68.4, "program's_estimate_of_the_k_sum's_error_in_the_conductance_percent": 0.9}}, "clean_boundary's_specific_resistance_fOhm_m2": {"r²SCAN": 2.35, "PBEsol": 2.23, "LAK": 2.47}, "added_resistance_fOhm_m2": {"r²SCAN": 0.25, "PBEsol": 0.23, "LAK": 0.28}, "added_as_percent_of_the_clean": {"r²SCAN": 11, "PBEsol": 10, "LAK": 11}, "agreement": "All 3 methods with a value have it raise the resistance, by 10% to 11%.", "in_r²SCAN": {"guest's_neighbours_within_1.25_times_its_shortest_bonds_A": {"Co": [2.16], "Si": [2.3, 2.35, 2.51, 2.61]}, "widening_over_the_clean_boundary_A": -0.01, "grains'_slide_from_the_start_A": 0.02, "largest_change_in_a_distance_under_3.5_A_from_the_start_A": 0.01, "guest's_Bader_charge_e": -1.23}, "notes_on_the_results": {"doubts": ["In r²SCAN and PBEsol and LAK this cell or the clean one lacks the second, refined self-consistent run, so their difference is less sure."]}}], "the_boundary": {"about": "In r²SCAN, for the clean boundary in the periodic bicrystal. A bond joins unlike atoms within 2.88 Å. An atom is disturbed if its neighbours lie, as a root mean square, over a tenth of the shortest bond from their places in either grain.", "lattice_constants_A": [5.316, 5.316, 5.316], "energy_J_m2": 1.29, "excess_volume_A3_per_A2": 0.22, "repeat's_area_A2": 89.4, "the_boundary's_plane_is": "no mirror or glide plane", "disturbed_atoms_per_nm2": 56.0, "net_bonds_missing_per_nm2": 7.8, "shortest_distances_A": {"bicrystal": {"Co–Co": 2.49, "Co–Si": 2.18, "Si–Si": 2.38}, "bulk": {"Co–Co": 3.76, "Co–Si": 2.3, "Si–Si": 2.66}}}, "structure_at_1.12_guests_per_nm2": {"guest's_place_among_the_atoms_between_counted_from_0": 75, "repeat_in_the_plane_A": [[10.6311, 0.0, 0.0], [0.0, 8.4046, 0.0]], "lower_crystal": {"fills_the_heights_below_A": 2.401, "vectors_A": [[-5.3155, 0.0, 0.0], [0.0, -8.4046, 0.0], [2.6578, -2.5214, 0.8405]], "atoms_A": [["Co", 5.307, 0.142, 6.184], ["Si", 6.636, -0.698, 7.864], ["Si", 9.294, -2.379, 11.226]]}, "atoms_between_A": [["Si", 3.98, 6.026, 2.825], ["Si", 9.292, 6.028, 2.823], ["Si", 1.321, 6.027, 2.824], ["Si", 6.635, 6.026, 2.825], ["Co", 5.308, 1.825, 2.822], ["Co", -0.009, 1.826, 2.82], ["Si", 6.638, 3.502, 3.666], ["Si", 1.325, 3.502, 3.665], ["Si", 3.978, 3.503, 3.664], ["Si", 9.29, 3.503, 3.666], ["Co", 7.96, 7.712, 3.659], ["Co", 2.653, 7.71, 3.665], ["Si", 9.283, 0.991, 4.494], ["Si", 3.986, 0.981, 4.506], ["Si", 6.629, 0.982, 4.512], ["Si", 1.325, 0.989, 4.496], ["Co", -0.01, 5.183, 4.501], ["Co", 5.309, 5.185, 4.506], ["Si", 1.316, 6.87, 5.333], ["Si", 6.628, 6.876, 5.338], ["Si", 9.296, 6.875, 5.325], ["Si", 3.989, 6.872, 5.34], ["Co", 2.657, 2.658, 5.352], ["Co", 7.958, 2.659, 5.357], ["Si", 1.327, 4.348, 6.171], ["Co", -0.017, 0.161, 6.167], ["Si", 9.294, 4.347, 6.184], ["Co", 5.307, 0.155, 6.212], ["Si", 3.985, 4.341, 6.183], ["Si", 6.64, 4.35, 6.185], ["Co", 2.658, 6.03, 7.013], ["Co", 7.967, 6.05, 7.005], ["Si", 1.32, 1.828, 7.034], ["Si", 9.284, 1.834, 7.054], ["Si", 3.96, 1.819, 7.056], ["Si", 6.651, 1.829, 7.075], ["Si", 1.324, 7.711, 7.802], ["Si", 9.275, 7.741, 7.834], ["Co", 0.01, 3.521, 7.874], ["Si", 3.985, 7.698, 7.877], ["Si", 6.623, 7.699, 7.888], ["Co", 5.315, 3.515, 7.891], ["Si", 9.343, 5.259, 8.647], ["Si", 1.31, 5.236, 8.678], ["Si", 6.682, 5.177, 8.674], ["Si", 3.951, 5.171, 8.688], ["Co", 2.591, 0.944, 8.761], ["Co", 7.971, 0.967, 8.787], ["Si", 3.905, 2.703, 9.47], ["Co", 0.005, 7.039, 9.539], ["Si", 9.331, 2.651, 9.545], ["Si", 1.287, 2.67, 9.578], ["Co", 5.308, 6.796, 9.615], ["Si", 6.666, 2.749, 9.625], ["Co", 8.133, 4.399, 10.331], ["Si", 3.976, 0.097, 10.343], ["Si", 6.594, 0.092, 10.373], ["Co", 2.584, 4.369, 10.42], ["Si", 9.266, 0.261, 10.58], ["Si", 1.303, 0.264, 10.586], ["Si", 9.218, 6.23, 11.093], ["Si", 1.379, 6.21, 11.095], ["Co", 5.18, 1.852, 11.129], ["Si", 3.906, 6.072, 11.17], ["Si", 6.68, 5.893, 11.174], ["Co", 10.574, 2.033, 11.427], ["Co", 0.011, 4.667, 11.974], ["Si", 4.246, 3.781, 12.208], ["Co", 6.572, 3.637, 12.226], ["Si", 1.794, 3.191, 12.274], ["Si", 8.799, 3.318, 12.294], ["Si", 3.379, 1.266, 12.387], ["Si", 6.995, 1.353, 12.395], ["Co", 7.899, 7.631, 12.434], ["Co", 2.617, 7.566, 12.479], ["S", 10.582, 1.347, 13.474], ["Si", 9.336, 5.764, 13.54], ["Si", 1.327, 5.72, 13.541], ["Si", 6.701, 5.725, 13.55], ["Si", 3.912, 5.91, 13.577], ["Co", 5.182, 1.885, 13.614], ["Co", 2.765, 4.013, 14.246], ["Si", 9.168, 8.155, 14.344], ["Co", 8.033, 4.08, 14.351], ["Si", 6.583, 8.377, 14.362], ["Si", 1.444, 8.179, 14.375], ["Si", 4.018, 8.383, 14.381], ["Co", 5.327, 6.635, 15.118], ["Co", 0.023, 6.613, 15.173], ["Si", 6.651, 2.466, 15.268], ["Si", 9.247, 2.459, 15.282], ["Si", 1.453, 2.467, 15.295], ["Si", 3.994, 2.431, 15.399], ["Co", 7.993, 0.722, 16.01], ["Si", 1.382, 4.938, 16.021], ["Si", 4.017, 4.948, 16.056], ["Si", 9.311, 4.942, 16.053], ["Co", 2.641, 0.714, 16.061], ["Si", 6.671, 4.958, 16.058], ["Co", 0.04, 3.242, 16.832], ["Si", 6.648, 7.451, 16.885], ["Si", 9.334, 7.462, 16.893], ["Si", 4.016, 7.455, 16.892], ["Si", 1.318, 7.446, 16.913], ["Co", 5.344, 3.292, 16.963], ["Co", 2.672, 5.776, 17.711], ["Si", 9.314, 1.572, 17.733], ["Si", 6.675, 1.572, 17.73], ["Co", 7.999, 5.789, 17.727], ["Si", 1.345, 1.569, 17.767], ["Si", 4.0, 1.566, 17.77], ["Si", 9.339, 4.09, 18.555], ["Si", 1.338, 4.094, 18.568], ["Co", 0.008, 8.308, 18.584], ["Co", 5.337, 8.296, 18.572], ["Si", 6.691, 4.116, 18.605], ["Si", 3.99, 4.111, 18.607], ["Si", 4.001, 6.616, 19.414], ["Si", 9.321, 6.612, 19.421], ["Si", 6.666, 6.619, 19.421], ["Si", 1.346, 6.612, 19.412], ["Co", 2.67, 2.419, 19.432], ["Co", 8.001, 2.414, 19.419], ["Si", 1.349, 0.728, 20.274], ["Si", 6.667, 0.73, 20.262], ["Si", 4.005, 0.727, 20.269], ["Si", 9.315, 0.73, 20.275], ["Co", 0.018, 4.928, 20.253], ["Co", 5.336, 4.939, 20.267], ["Si", 9.323, 3.251, 21.105], ["Si", 4.008, 3.253, 21.113], ["Si", 1.343, 3.252, 21.112], ["Si", 6.665, 3.251, 21.107], ["Co", 7.994, 7.451, 21.105], ["Co", 2.675, 7.449, 21.1], ["Si", 6.665, 5.774, 21.946], ["Si", 1.344, 5.77, 21.939], ["Si", 9.323, 5.77, 21.941], ["Si", 4.004, 5.774, 21.945], ["Co", 5.335, 1.57, 21.946], ["Co", 0.018, 1.57, 21.951]], "upper_crystal": {"fills_the_heights_above_A": 22.366, "vectors_A": [[5.3155, 0.0, 0.0], [0.0, 8.4046, 0.0], [-2.6578, 2.5214, 0.8405]], "atoms_A": [["Co", 5.334, 8.294, 18.584], ["Si", 4.005, 9.134, 20.265], ["Si", 1.347, 10.815, 23.627]]}}, "notes_on_the_results": {"doubts": ["Few or none of the search's random starts led straight to this form, so a lower one may well exist."]}, "run_times": ["r²SCAN relaxation between two leads, in our DFT code (231 atoms): 19 s on one H200.", "r²SCAN relaxation of a bicrystal and its third vector, in our DFT code, 2 runs (174 atoms): 60 to 123 s each on 32 vCPUs (AMD EPYC, Intel Xeon).", "r²SCAN relaxation between two leads, in our DFT code (237 atoms): 322 s on 32 vCPUs (AMD EPYC).", "r²SCAN transmission in our DFT code, 2 runs (351 to 357 atoms): 389 to 470 s each on one H100.", "PBEsol transmission in our DFT code, 2 runs (351 to 357 atoms): 323 s each on one H100.", "LAK transmission in our DFT code, 2 runs (351 to 357 atoms): 471 to 487 s each on one H100."]}